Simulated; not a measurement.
{"material": "amorphous Zr₅₅Co₄₅", "nominal_atomic_percent": {"Co": 45.0, "Zr": 55.0}, "how_its_cells_were_made": "The learned potential PET-OMat-S 1.0 cooled 4 melts of about 100 atoms (starting temperature 1800 to 2000 K) at 14 to 16 K/ps, with its pressure corrected to DFT's, to 45% of their starting temperature, and then to 300 K in a few ps. VASP, in r²SCAN at one k-point, with collinear spin from a ferromagnetic start, then relaxed each glass's atoms and volume at 0 K. So fast a quench leaves more disorder than a real glass has, and the composition may really crystallise or unmix.", "cell": "Number 2 of 4. One cell's values scatter about the glass's.", "atoms_in_the_cell": {"Co": 46, "Zr": 56}, "structure": {"method": "A learned potential's quench, relaxed in r²SCAN by VASP.", "cubic_cell_side_angstrom": 12.019, "positions_angstrom": {"Co": [[4.53, 2.45, 0.39], [10.58, 3.61, 9.81], [2.62, 6.4, 9.29], [7.07, 11.54, 1.91], [11.03, 1.82, 5.32], [6.39, 0.66, 6.96], [2.59, 2.82, 3.77], [5.1, 9.93, 10.87], [8.46, 2.51, 11.08], [7.02, 6.03, 9.86], [0.25, 9.32, 11.64], [9.35, 8.72, 8.23], [1.54, 0.67, 11.09], [3.69, 4.87, 5.48], [2.67, 8.14, 3.14], [7.22, 1.54, 9.45], [1.08, 9.24, 6.76], [6.94, 7.42, 3.16], [3.9, 5.25, 0.63], [9.31, 0.78, 0.42], [3.83, 9.1, 0.96], [9.2, 10.46, 0.99], [5.57, 8.42, 7.29], [0.22, 11.3, 9.89], [6.52, 6.37, 0.32], [1.76, 4.38, 1.27], [0.62, 5.16, 8.69], [11.08, 10.43, 3.24], [9.07, 5.26, 6.3], [7.22, 3.2, 6.32], [10.13, 9.24, 5.4], [2.94, 3.85, 8.09], [3.62, 1.23, 7.41], [0.56, 0.65, 2.96], [6.77, 3.05, 3.68], [4.82, 1.09, 2.92], [9.37, 3.21, 1.76], [11.63, 1.15, 7.52], [11.48, 5.49, 4.73], [10.83, 7.22, 11.65], [8.91, 7.14, 1.52], [8.43, 7.48, 11.25], [9.49, 11.66, 5.15], [8.29, 11.26, 8.84], [6.49, 8.72, 4.94], [2.53, 9.83, 5.08]], "Zr": [[0.44, 8.21, 4.35], [4.76, 2.38, 5.38], [4.97, 9.98, 3.28], [8.4, 9.85, 3.39], [4.7, 6.99, 2.17], [10.99, 7.31, 6.79], [2.02, 5.51, 3.58], [3.38, 8.73, 8.21], [7.78, 10.24, 6.61], [0.16, 5.32, 11.11], [3.82, 1.24, 10.29], [1.77, 10.32, 2.24], [5.4, 2.77, 8.27], [2.31, 1.72, 1.33], [0.08, 3.08, 3.47], [11.0, 5.49, 2.05], [10.93, 8.65, 1.65], [8.88, 1.33, 7.02], [9.82, 6.47, 9.31], [7.73, 7.07, 6.99], [6.96, 8.67, 9.47], [0.87, 2.39, 9.28], [6.95, 1.92, 1.35], [10.12, 0.88, 9.9], [7.36, 11.65, 11.14], [7.03, 0.51, 4.42], [5.39, 11.27, 8.79], [4.57, 3.8, 2.59], [2.78, 0.33, 4.35], [2.51, 10.16, 11.0], [4.52, 7.26, 10.94], [4.11, 7.63, 5.25], [6.79, 8.98, 0.73], [4.67, 10.82, 6.08], [9.18, 3.48, 4.49], [7.55, 5.05, 2.16], [6.0, 4.06, 11.15], [4.86, 5.83, 7.99], [0.55, 8.1, 9.42], [1.68, 2.66, 6.18], [1.83, 7.34, 0.76], [11.01, 3.97, 7.09], [6.32, 5.27, 5.01], [11.66, 11.63, 0.57], [4.7, 11.58, 0.77], [9.85, 0.76, 2.89], [9.07, 4.88, 11.66], [9.86, 9.64, 10.65], [0.04, 11.41, 5.17], [8.13, 4.04, 8.64], [9.28, 6.94, 4.21], [1.8, 5.96, 6.74], [10.83, 10.57, 7.74], [11.35, 2.63, 0.3], [1.93, 11.59, 7.82], [2.94, 4.19, 10.69]]}}, "density": {"method": "The volume that VASP's r²SCAN gave after the learned potential's quench.", "known_error": "Against 31 measured amorphous metals it was 3% high on average, and its root-mean-square error in a change was 9%.", "g_per_cm3": 7.48}}